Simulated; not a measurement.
{"formula": "Zn2VO3(PO4)", "space_group": "Cm", "property": "effective masses", "method": {"name": "r²SCAN without spin–orbit coupling or phonons, as the bare bands' conductivity masses, averaged over each edge's carriers at 300 K", "program": "The DFT code and BoltzTraP2 26.3.1"}, "notes": ["A carrier's mass is the harmonic mean over directions.", "The distance to the next band is the least at one k-point, among the states within 0.1 eV of the edge.", "Coordinates of k are in the reciprocal axes of the conventional cell.", "The remaining notes are on the crystal's structure and ground state.", "In our tests on thirteen oxides of pentavalent V, the gap in r²SCAN was from 13% narrower than the measured one to 30% wider, and more often wider."], "caution": "Some of these results are doubtful; see the notes after them.", "values": {"electron_mass_mₑ": 6.5, "electron_masses_by_direction_mₑ": {"along b": 5.3, "at 22° from the normal to the ab plane": 6.0, "at 10° from [10−1]": 9.6}, "electron_density_of_states_mass_mₑ": 7.0, "effective_density_of_conduction_states_at_300_K_per_cm3": 4.7e+20, "conduction_bottom_at": "Γ", "distance_to_the_next_conduction_band_eV": 0.22, "hole_mass_mₑ": 1.8, "hole_masses_by_direction_mₑ": {"at 21° from [101]": 1.1, "along b": 1.6, "at 4° from [10−1]": 5.6}, "hole_density_of_states_mass_mₑ": 2.2, "effective_density_of_valence_states_at_300_K_per_cm3": 8.3e+19, "valence_top_at": "zone-boundary point k = (0, 0, 0.5)", "distance_to_the_next_valence_band_eV": 0.4}, "structure": {"cell": {"a": 6.43, "b": 8.359, "c": 4.78, "beta": 104.33}, "sites": [["Zn", "4b", 0, 0.1913, 0], ["V", "2a", 0.2612, 0, 0.596], ["P", "2a", 0.7231, 0, 0.4063], ["O", "2a", 0.1135, 0, 0.2444], ["O", "2a", 0.5249, 0, 0.5378], ["O", "2a", 0.9164, 0, 0.6752], ["O", "4b", 0.221, 0.3487, 0.2261], ["O", "4b", 0.2645, 0.1706, 0.7902]], "relaxed_in": "r²SCAN", "starting_structure": "a calculated one from the Open Quantum Materials Database"}, "ground_state": {"method": "r²SCAN", "program": "dft", "energy_above_hull_meV_per_atom": 6, "magnetic_order": "none"}, "notes_on_the_results": {"on_the_method": {"known_error": "We have no test on bands as narrow as its electrons', whose masses depend strongly on the functional, and whose real carriers often hop as small polarons, while in our tests the holes' masses of nine semiconductors were 13% off HSE06's."}}, "run_times": {"this_property": ["r²SCAN single point with band energies (11 atoms, 80 k-points, bands at 125 k-points): 28 s on 4 vCPUs (AMD EPYC).", "r²SCAN single point with band energies, 4 runs (11 atoms, 80 k-points): from 10 s (bands at 320 k-points) to 15 s (bands at 299 k-points) on 16 vCPUs (AMD EPYC), summing to 50 s.", "BoltzTraP2, band interpolation and Boltzmann transport (11 atoms, 5 bands, 543 irreducible k-points): 8 s on 4 vCPUs (AMD EPYC).", "Together these used 16 vCPU-minutes."]}}